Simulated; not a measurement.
{"formula": "Pd3Al7", "space_group": "Im-3m", "property": "optical response and colour of a metal", "method": {"name": "r²SCAN", "program": "dft", "known_error": "In our tests on 21 metals, its reflectance near 633 nm missed the measured one by 4 percentage points in the median, but by 19 to 28 in copper, TiN and AuAl₂, and in an earlier test by 38 in VN."}, "notes": ["The spectrum is that of independent particles, without local fields or spin–orbit coupling. The free electrons' damping isn't calculated, but taken as 0.1 eV. The transitions between bands are smeared by 0.1 eV, and their lifetimes, which would smooth peaks and dips, are left out.", "A reflectance is a flat surface's at normal incidence, and the colour is that of its mirror reflection in daylight. They and ε are means over polarisations. The film is free-standing and has that mean ε, and the sunlight is AM1.5G. The sphere is far smaller than the wavelength, and a value for a range is a mean over photon energy. The dip is the lowest clear local minimum from 390 to 750 nm, and its place is only rough.", "The lowest plasmon is taken as the first energy at which ε₁ rises through zero with an ε₂ under 2, or under 5 if that zero is sharp. The strongest peak of energy loss can lie far higher. Over 8 eV ε₁ often grazes zero, so the plasmon can be many eV wide, and another zero could have counted. Its energy hasn't been tested against measurement."], "structure": {"cell": {"a": 8.722}, "sites": [["Pd", "12e", 0.3434, 0, 0], ["Al", "12d", 0.25, 0, 0.5], ["Al", "16f", 0.1616, 0.1616, 0.1616]], "relaxed_in": "r²SCAN", "starting_structure": "a calculated one from the Open Quantum Materials Database"}, "values": {"unscreened_plasma_energy_of_free_electrons_eV": 4.63, "lowest_plasmon_eV": 16.68, "interband_onset_eV": null, "reflectance_percent": {"450 nm": 55, "550 nm": 59, "633 nm": 56, "650 nm": 55}, "permittivity_at_633_nm": {"ε1": 2.2, "ε2": 26}, "dip_in_reflectance": {"wavelength_nm": 480, "reflectance_percent": 53}, "interband_ε2": {"0.5 eV": 87, "0.75 eV": 44, "1 eV": 32, "1.25 eV": 20, "1.5 eV": 24, "2 eV": 26, "3 eV": 20, "5 eV": 5.6}, "colour_CIELAB": {"L*": 81, "a*": 0, "b*": 2, "C*": 2}, "sunlight_absorbed_by_an_opaque_piece_percent": 38, "daylight_through_a_10_nm_film_percent": 19, "absorption_of_a_small_sphere_in_water_um2_per_um3": {"400 to 700 nm": 12, "700 to 1350 nm": 5.7}, "mean_interband_ε2_from_800_to_2500_nm": 36}, "ground_state": {"method": "r²SCAN", "program": "dft", "energy_above_hull_meV_per_atom": 51, "magnetic_order": "none"}, "notes_on_the_results": {"notes": ["The mean ε₁ first rises through zero at 1.69 eV, but with an ε₂ of 22 that is too damped to count as a plasmon. The lowest zero that is sharp, or has little loss, is the plasmon at 16.68 eV.", "The mean ε₂ of the transitions between bands is already over 1 at 0.3 eV, the lowest energy that is looked at, so no onset is given. A clear window, in which it stays under 1 just above the plasmon, is looked for only where the plasmon lies under 5 eV.", "The absorption of a small sphere of it in water has no strong, clear peak between 0.5 and 5 eV, but rises to 95 μm² per μm³ by 5 eV. The sphere's plasmon needs ε₁ near −3.5 and a small ε₂."]}, "run_times": {"this_property": ["r²SCAN single point with independent-particle optics (20 atoms, 6×6×6 k-mesh, 206 bands, k·p interpolation between the k-points): 94 s on 4 vCPUs (AMD EPYC)."]}}